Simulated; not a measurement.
{"formula": "MgPd2PtO6", "space_group": "Cmmm", "property": "point defect", "of": {"defect": "Mg on Pt's site"}, "method": {"name": "r²SCAN supercell at one k-point, searched from several starting structures in PBEsol, relaxed in VASP, given its energies by single points in our DFT code, corrected for its size, and set against HSE06's band edges", "program": "VASP 6.6.1 for the supercells' structures, with our DFT code for their energies, our DFT code for the band edges and the permittivity, and pydefect 0.10.1 for the correction", "known_error": "This sort of defect wasn't checked systematically, but donors' levels deeper than 0.1 eV were 0.4 eV from measured ones on average, and anion vacancies' 0.6 eV; formation energies were 0.5 eV off for Schottky and Frenkel pairs, nearly all in halides, and a like calculation of neutral oxygen vacancies was 0.8 eV off; those tests had no host whose gap r²SCAN closes. All those tests but the oxygen vacancies' had VASP's energies for the supercells, and not our DFT code's. The cells weren't relaxed again in our DFT code, which would usually change the energies only slightly."}, "notes": ["An electron that might trap itself beside it wasn't sought. Only the nearest neighbours are listed, so longer bonds may be left out."], "caution": "Some of these results are doubtful; see the notes after them.", "values": {"host_band_gap_eV": 0.49, "stable_charges": [0], "transition_levels": [], "formation_energy_with_fermi_level_at_valence_band_top_eV": {"0": 0.85}, "formation_energy_with_fermi_level_in_mid_gap_eV": 0.85, "growth_for_these_energies": {"chemical_potentials_from_elements_at_0_K_eV": {"Mg": -5.49, "Pt": -1.12}, "in_equilibrium_with": ["the phases into which the crystal would decompose, in its place", "solid MgPd₃O₆ (structure by analogy)", "solid MgPdPt₂O₆ from OQMD", "solid PdO from the Materials Project", "solid Mg₆PdO₈ (structure by analogy)"]}}, "structure": {"cell": {"a": 7.094, "b": 9.887, "c": 3.153}, "sites": [["Mg", "2a", 0, 0, 0], ["Pd", "4f", 0.25, 0.25, 0.5], ["Pt", "2b", 0.5, 0, 0], ["O", "4j", 0, 0.149, 0.5], ["O", "8p", 0.2101, 0.3737, 0]], "relaxed_in": "r²SCAN", "starting_structure": "a calculated one from the Open Quantum Materials Database"}, "ground_state": {"method": "r²SCAN", "program": "our DFT code", "energy_above_hull_meV_per_atom": 39, "magnetic_order": "none"}, "notes_on_the_results": {"notes": ["Charges from +2 to −2 were calculated, in a supercell of 80 atoms whose images lie 9.5 Å apart. There, at one mean-value k-point, away from Γ, VASP relaxed twelve defect structures with PBEsol, and then, with r²SCAN, the best at each charge that the defect held. A relaxation stops, often at its first step in the second functional, once it is predicted to gain under 4 meV more in the first or 8 meV in the second, and that gain is counted. One that runs out of steps may have up to 50 meV left. The size correction (after Kumagai and Oba) uses a static permittivity of 18 to 28 by axis, from our DFT code's perturbation theory with r²SCAN. That functional gives this crystal a direct gap of only 0.07 eV, so the permittivity is a rough one, from a coarse k-mesh that avoids the points of high symmetry.", "Aligned by the mean electrostatic potential, HSE06's valence-band top lies 0.32 eV below r²SCAN's, and its conduction-band bottom 0.16 eV above r²SCAN's, whose gap is 0.01 eV with the supercell's settings. Since its bands meet or nearly do, r²SCAN's edges needn't be the same states as HSE06's, so whatever rests on them is rough. Spin–orbit coupling is left out, and may narrow that gap by up to a few tenths of an eV. Unless it is said below, a deep level stays put while those edges move, so its depth changes by that edge's shift.", "The formation energies and levels are from single points in our DFT code with r²SCAN, at the same k-point, on the structures that VASP relaxed: the perfect cell's and the defect's at a charge of 0. The elements' energies are our DFT code's too, as the chemical potentials are. The structures, the spins and the orbitals that decide which states count are VASP's. So are r²SCAN's own gap and band edges above.", "The defect is neutral at every Fermi level, with no level in the gap.", "At a charge of 0, it has 4 O at 1.95 Å, where Pt had 4 O at 1.94 Å.", "By these energies the crystal can't form from O₂ at 1000 K and 1 bar (−1.10 eV for O), so, of the growths that its competing phases allow, the one that needs the least of that gas is taken, whether or not it is the best. These energies put the crystal 39 meV per atom above its competing phases of other formulas, so it is taken as level with them, which narrows the chemical potentials' range or fixes them.", "The remaining notes are on the crystal's structure and ground state.", "In r²SCAN, a gap as narrow as this crystal's is often half the real one, or less.", "Spin–orbit coupling takes the ground state's density of states at the Fermi level from 0.00 to 0.06 per eV per atom."]}, "run_times": {"this_property": ["Our DFT code, r²SCAN single point, 4 runs: from 8 s (10 atoms, 105 k-points) to 36 s (80 atoms, 1 k-point) on 4 vCPUs, summing to 78 s.", "Our DFT code, HSE06 single point with band energies, 2 runs (10 atoms, 150 k-points, bands at 4 k-points): 76 to 77 s each on 16 vCPUs (AMD EPYC).", "Our DFT code, HSE06 single point (10 atoms, 150 k-points): 38 s on 16 vCPUs (AMD EPYC).", "Our DFT code, r²SCAN single point with band energies (10 atoms, 189 k-points, bands at 4 k-points): 9 s on 4 vCPUs (AMD EPYC).", "Our DFT code, r²SCAN DFPT permittivity and Born charges with their ground state (10 atoms, 105 k-points): 1.7 min on 16 vCPUs (AMD EPYC).", "Our DFT code, r²SCAN DFPT Γ-point phonons with their ground state (10 atoms, 105 k-points): 9.4 min on 16 vCPUs (AMD EPYC).", "pydefect, finite-size charge corrections, 12 runs: 2 to 3 s each on 4 vCPUs (Intel Xeon), summing to 26 s.", "Its runs, timed or not, include those on the perfect crystal, and any on an element, but not those behind its hull of competing phases."]}}